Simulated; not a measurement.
{"material": "amorphous Ge₅₀As₁₂Te₃₈", "nominal_atomic_percent": {"As": 12.0, "Ge": 50.0, "Te": 38.0}, "how_its_cells_were_made": "A learned potential (a NEP) cooled 6 melts of about 100 atoms (starting temperature 1200 K) at 0.7 K/ps, under 0.3 GPa, and another, PET-MAD, annealed them. VASP, in r²SCAN+rVV10 without spin, then relaxed each glass's atoms and volume at 0 K. The melts were cooled under a load, which was chosen to bring six trial glasses near their measured densities. So fast a quench leaves more disorder than a real glass has, and the composition may really crystallise or unmix.", "cell": "Number 5 of 6. One cell's values scatter about the glass's.", "atoms_in_the_cell": {"As": 12, "Ge": 50, "Te": 38}, "structure": {"method": "A learned potential's quench, last relaxed in r²SCAN+rVV10 by our DFT code.", "cubic_cell_side_angstrom": 14.152, "positions_angstrom": {"As": [[11.18, 2.12, 4.29], [4.07, 3.86, 3.33], [7.15, 5.39, 11.57], [2.28, 4.84, 4.72], [12.02, 5.68, 10.58], [4.79, 6.01, 11.05], [10.05, 3.41, 11.9], [6.95, 6.33, 7.56], [8.47, 1.5, 12.37], [3.26, 7.74, 7.56], [5.59, 4.45, 6.77], [4.9, 2.04, 4.8]], "Ge": [[6.11, 0.54, 7.29], [13.15, 6.72, 13.77], [12.71, 4.4, 0.56], [5.37, 7.92, 4.18], [3.8, 7.49, 12.95], [5.84, 11.05, 7.26], [11.0, 9.26, 4.15], [0.86, 6.49, 3.21], [1.98, 4.17, 8.72], [2.23, 10.09, 9.16], [6.6, 2.98, 11.95], [2.82, 12.92, 5.37], [4.44, 9.29, 6.02], [2.01, 3.12, 12.86], [8.57, 10.34, 0.2], [5.21, 7.31, 8.96], [3.3, 5.38, 6.95], [8.28, 8.89, 11.16], [12.21, 8.89, 6.32], [4.37, 6.06, 0.85], [7.39, 11.26, 2.15], [0.47, 3.39, 5.55], [0.05, 2.2, 1.06], [10.33, 6.54, 9.02], [13.67, 4.66, 9.11], [9.82, 3.11, 9.42], [3.33, 3.94, 10.82], [13.51, 2.42, 3.54], [8.26, 5.19, 9.31], [5.16, 12.36, 1.78], [8.99, 12.32, 3.78], [10.18, 14.12, 5.15], [10.37, 1.98, 1.97], [3.81, 10.47, 0.91], [14.14, 2.82, 11.37], [13.43, 14.14, 8.9], [12.29, 8.35, 10.89], [8.98, 0.85, 10.04], [1.21, 7.65, 12.67], [13.31, 11.38, 6.21], [0.75, 10.11, 13.15], [11.08, 9.7, 0.39], [3.67, 1.4, 13.95], [4.76, 9.85, 12.69], [11.97, 1.86, 12.2], [13.4, 5.39, 6.71], [4.41, 13.98, 3.67], [5.62, 5.41, 4.49], [7.27, 2.31, 4.1], [7.44, 9.12, 3.42]], "Te": [[8.47, 11.45, 12.05], [7.36, 13.18, 9.19], [6.44, 12.88, 5.22], [10.23, 9.2, 9.16], [0.31, 13.63, 5.14], [10.84, 6.06, 6.44], [11.5, 11.51, 2.81], [7.16, 8.17, 0.01], [1.18, 7.63, 10.05], [1.04, 0.46, 10.93], [10.02, 4.27, 0.8], [13.96, 11.33, 8.82], [8.57, 1.73, 6.37], [2.51, 11.28, 11.57], [8.78, 10.14, 5.53], [12.11, 2.62, 8.14], [1.69, 1.92, 7.39], [11.31, 13.87, 10.75], [12.5, 11.01, 12.57], [5.24, 13.42, 13.5], [1.4, 11.43, 1.15], [3.77, 12.78, 7.86], [11.1, 12.7, 7.1], [2.36, 10.43, 4.89], [5.51, 3.31, 0.16], [10.62, 7.4, 12.96], [12.04, 0.53, 0.47], [7.94, 4.76, 3.54], [12.68, 5.0, 3.2], [9.53, 7.77, 2.5], [5.89, 9.62, 9.9], [8.04, 0.79, 2.05], [0.37, 7.63, 5.71], [13.14, 8.39, 1.67], [3.42, 8.18, 2.42], [2.39, 0.82, 1.99], [4.96, 2.01, 10.2], [1.89, 4.91, 0.7]]}}, "density": {"method": "The volume that VASP's r²SCAN+rVV10 gave after the learned potential's quench.", "known_error": "It was about 4% under the measured density in 32 chalcogenide glasses and films.", "g_per_cm3": 5.49}, "thermal_conductivity": {"method": "Calculated by the harmonic theory of Allen and Feldman, in r²SCAN+rVV10 without spin, by our plane-wave PAW DFT code. That relaxed the cell's atoms again at its volume, to 0.003 eV/Å, and found its force constants by perturbation theory, at 300 eV and Γ. They were interpolated to 4×4×4 wavevectors. The long-ranged forces of the Born charges are left out in this cell, where the filled and empty levels at that k-point, which may be a defect's, lie within 0.5 eV, and the levels there are smeared by 0.05 eV. A mode's diffusivity sums its couplings to the others by the heat flux, and we gave that sum's delta function a Gaussian's standard deviation of 0.38 meV, which is four spacings of the lower half of the modes. The modes have Bose–Einstein statistics, and the structure is frozen at every temperature. Anharmonicity, the long free paths of sound waves, any electrons' heat and a film's interfaces are left out.", "known_error": "It usually reads low, and it failed its check on changes. For about 35 chalcogenide glasses and films at room temperature, it gave a median of about 0.75 of the measured value, and 0.6 to 1.15 for eight in ten. Most bulk selenides read about 0.7, as did Ge₂Sb₂Te₅, the best-measured film, while one laboratory's films and two Te-rich glasses mostly read high. It followed the changes among bulk Ge–Ga–Se glasses, but among like tellurides it did worse than assuming none. Other temperatures are unchecked, and many such glasses soften or crystallise below 600 K.", "at_300_k_w_per_m_k": 0.193, "along_x_y_and_z_at_300_k_w_per_m_k": [0.21, 0.186, 0.183], "by_temperature_w_per_m_k": {"100 K": 0.173, "150 K": 0.185, "200 K": 0.189, "250 K": 0.192, "300 K": 0.193, "400 K": 0.194, "500 K": 0.195, "600 K": 0.195}}, "run_times": ["r²SCAN+rVV10 relaxation, perturbation theory and Allen–Feldman sums in our DFT code (100 atoms): 809 s on 16 vCPUs (AMD EPYC)."]}